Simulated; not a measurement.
{"formula": "NbNiB2", "space_group": "Pnma", "property": "thermal expansion", "method": {"name": "the quasi-harmonic approximation to first order (Grüneisen's relation), by finite displacements in r²SCAN", "program": "The DFT code for the forces and stresses, with our own scripts for the phonons and their sums", "known_error": "In our test of r²SCAN on 24 metals, mostly elements, the mean coefficient near 300 K was typically 10% from the measured one, and nine in ten were within 27%, while along an axis r²SCAN and PBEsol differed by up to 7 × 10⁻⁶/K in seven metals, and by 17 in a layered one."}, "notes": ["The phonons are frozen waves at 2 special wavevectors, in supercells of up to 32 atoms, with the crystal pulled and pushed by up to 0.8%.", "The modes and the stiffness are kept as at 0 K, so above 300 K a real crystal's coefficient usually rises further than these do.", "The full quasi-harmonic approximation, which lets the crystal soften as it swells and here, as a simplification, takes each frequency as a straight line in the strain, is no surer than the first order.", "In our test, a finer set of wavevectors typically moved the Grüneisen parameter of a group of modes by under 0.1, but by up to 0.4, and its mean frequency by up to 6%.", "The listed modes are at the volume of 0 K, and their Grüneisen parameters are for pressure from all sides. A single mode's is less sure than a group's, above all at a low frequency.", "In a metal the axes are much less sure than their mean.", "Left out are defects, melting and other changes of phase, and any anharmonicity beyond the modes' shift with strain.", "A mean coefficient is over the directions, and at one temperature unless a range is named. The bulk moduli are Reuss's bound. Those at 0 and 300 K are the static lattice's at those temperatures' volumes, so they have only the softening that comes from swelling. The modes are grouped by frequency, and their Grüneisen parameters are weighted by heat capacity. Those, the thermal pressures and any compliances are at the volume of 0 K with zero-point motion, and the mean coefficient is the thermal pressure over three times the modulus there.", "Wavevectors q are in the reciprocal axes of the conventional cell."], "structure": {"cell": {"a": 5.997, "b": 3.125, "c": 8.159}, "sites": [["Nb", "4c", 0.1321, 0.25, 0.1326], ["Ni", "4c", 0.4997, 0.25, 0.885], ["B", "4c", 0.1724, 0.25, 0.8314], ["B", "4c", 0.2391, 0.25, 0.4233]], "relaxed_in": "r²SCAN", "starting_structure": "a calculated one from the Materials Project"}, "values": {"mean_linear_expansion_at_300_K_1e-6_per_K": 6.5, "expansion_by_axis_at_300_K_1e-6_per_K": {"a": 9.1, "b": 3.2, "c": 7.2}, "thermal_pressure_by_axis_at_300_K_MPa_per_K": {"a": 6.0, "b": 4.6, "c": 5.5}, "compliances_at_0_K_per_TPa": {"S11": 2.46, "S22": 2.65, "S33": 2.13, "S12": -0.9, "S13": -0.28, "S23": -0.63}, "mean_linear_expansion_by_temperature_1e-6_per_K": {"100 K": 2.4, "200 K": 5.0, "300 K": 6.5, "400 K": 7.3, "500 K": 7.8, "700 K": 8.3, "1000 K": 8.7, "1300 K": 8.8}, "mean_linear_expansion_from_300_to_1000_K_1e-6_per_K": 8.0, "fully_quasi_harmonic_expansion_at_300_K_1e-6_per_K": 6.7, "electrons_part_of_expansion_1e-6_per_K": 0.1, "mean_gruneisen_parameter_at_300_K": 1.71, "mean_frequency_by_half_of_the_modes_cm-1": {"lower": 212, "upper": 585}, "gruneisen_parameter_by_half_of_the_modes": {"lower": 1.8, "upper": 1.6}, "part_of_mean_expansion_by_half_of_the_modes_1e-6_per_K": {"lower": 4.3, "upper": 2.2}, "thermal_pressure_at_300_K_MPa_per_K": 5.4, "zero_point_swelling_percent_of_volume": 0.72, "volume_at_300_K_Å3_per_atom": 9.65, "density_at_300_K_g_per_cm3": 7.45, "static_bulk_modulus_GPa": 284, "bulk_modulus_at_0_K_GPa": 277, "bulk_modulus_at_300_K_GPa": 274, "heat_capacity_at_constant_pressure_at_300_K_J_per_K_mol_atoms": 18.6, "specific_heat_at_300_K_J_per_g_K": 0.43, "electrons_part_of_heat_capacity_J_per_K_mol_atoms": 0.2, "calculated_wavevectors": [{"at": "q = (1/2, 0, 1/2)", "percent_of_zone": 50.0, "modes_as_cm-1_and_gruneisen_parameter": [[149, 1.8], [149, 1.8], [151, 1.7], [151, 1.7], [152, 1.9], [152, 1.9], [161, 1.5], [161, 1.5], [180, 2.23], [180, 2.23], [200, 1.9], [200, 1.9], [222, 1.78], [222, 1.78], [232, 1.88], [232, 1.88], [234, 1.82], [234, 1.82], [251, 1.61], [251, 1.61], [252, 1.82], [252, 1.82], [302, 1.72], [302, 1.72], [424, 1.52], [424, 1.52], [424, 1.61], [424, 1.61], [494, 1.89], [494, 1.89], [498, 1.75], [498, 1.75], [520, 1.64], [520, 1.64], [542, 1.58], [542, 1.58], [576, 1.54], [576, 1.54], [589, 1.34], [589, 1.34], [688, 1.5], [688, 1.5], [697, 1.47], [697, 1.47], [708, 1.64], [708, 1.64], [732, 1.6], [732, 1.6]]}, {"at": "q = (1/2, 1/2, 1/2)", "percent_of_zone": 50.0, "modes_as_cm-1_and_gruneisen_parameter": [[149, 1.6], [149, 1.6], [149, 1.6], [149, 1.6], [196, 1.85], [196, 1.85], [196, 1.85], [196, 1.85], [204, 1.89], [204, 1.89], [204, 1.89], [204, 1.89], [221, 1.8], [221, 1.8], [221, 1.8], [221, 1.8], [251, 1.87], [251, 1.87], [251, 1.87], [251, 1.87], [283, 1.79], [283, 1.79], [283, 1.79], [283, 1.79], [512, 1.57], [512, 1.57], [512, 1.57], [512, 1.57], [523, 1.47], [523, 1.47], [523, 1.47], [523, 1.47], [536, 1.5], [536, 1.5], [536, 1.5], [536, 1.5], [607, 1.37], [607, 1.37], [607, 1.37], [607, 1.37], [662, 1.59], [662, 1.59], [662, 1.59], [662, 1.59], [729, 1.6], [729, 1.6], [729, 1.6], [729, 1.6]]}]}, "ground_state": {"method": "r²SCAN", "program": "dft", "energy_above_hull_meV_per_atom": 0, "magnetic_order": "none"}, "notes_on_the_results": {"notes": ["The wavevectors were chosen by the learned potentials PET-OMAD and PET-MAD, which give 6.6 and 8.0 × 10⁻⁶/K for the mean coefficient at 300 K, on structures that the potentials relaxed and DFT didn't. To judge by them, this set may miss the mean coefficient by 0.1 × 10⁻⁶/K, and an axis by 0.6.", "No mode at these wavevectors has a negative Grüneisen parameter.", "In DFT the crystal has no imaginary mode at the wavevectors that were calculated for these numbers, near the volume that zero-point motion gives it. The electrons are smeared by 0.25 eV, which can hide an instability that comes from states near the Fermi level. The crystal is stable throughout the zone in the learned potentials PET-OMAD, PET-MAD and PET-OMat, on structures that the potentials relaxed and DFT didn't.", "A separate calculation of its harmonic spectrum, by frozen waves, found no imaginary mode at its own wavevectors."]}, "run_times": {"this_property": ["The learned potential PET-OMAD, relaxation, and quasi-harmonic phonons in supercells (16-atom unit cell): 8.4 min on 4 vCPUs (AMD EPYC).", "The learned potential PET-MAD, relaxation, and quasi-harmonic phonons in supercells (16-atom unit cell): 13 min on 4 vCPUs (AMD EPYC).", "The learned potential PET-OMat, relaxation, and quasi-harmonic phonons in supercells (16-atom unit cell): 8.7 min on 4 vCPUs (AMD EPYC).", "r²SCAN single point, 32 runs (16 atoms, 270 k-points): from 34 s to 59 s (537 eV cutoff) on 4 vCPUs (Intel Xeon), summing to 23 min.", "r²SCAN single point, 84 runs (32 atoms): from 17 s (96 k-points) to 80 s (112 k-points) on 16 vCPUs, summing to 59 min.", "Together these used 19 vCPU-hours."]}}